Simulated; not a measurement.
{"formula": "Sr2AuZn3", "space_group": "Fmmm", "property": "electric field gradients and quadrupole couplings", "method": {"name": "r²SCAN", "program": "dft", "known_error": "These runs use's own PAW data, which differ from the ground state's."}, "notes": ["The gradients are for atoms at rest. Vzz is the tensor's principal value of largest size. A coupling is the size of eQVzz/h, for the isotope's tabulated quadrupole moment Q (Stone, IAEA, INDC(NDS)-0833, 2021). A site's number counts its element's sites in the structure's order.", "Spin–orbit coupling is left out, which can move the gradients at and beside Au. In our tests it moved some heavy elements' by next to nothing, and Bi's in Bi₂Se₃ by over half."], "caution": "Some of these results are doubtful; see the notes after them.", "structure": {"cell": {"a": 8.562, "b": 9.041, "c": 15.531}, "sites": [["Sr", "8f", 0.25, 0.25, 0.25], ["Sr", "8g", 0.243, 0, 0], ["Au", "8i", 0, 0, 0.1667], ["Zn", "8i", 0, 0, 0.3355], ["Zn", "16m", 0, 0.2463, 0.4173]], "relaxed_in": "r²SCAN", "starting_structure": "a calculated one from the Alexandria database"}, "values": {"sites": {"Sr1": {"Vzz_1e21_V_per_m2": -3.22, "asymmetry": 0.16, "isotope": "87Sr", "quadrupole_coupling_size_MHz": 23.7, "highest_NQR_line_MHz": 3.95}, "Sr2": {"Vzz_1e21_V_per_m2": -2.59, "asymmetry": 0.06, "isotope": "87Sr", "quadrupole_coupling_size_MHz": 19.1, "highest_NQR_line_MHz": 3.18}, "Au": {"Vzz_1e21_V_per_m2": 26.5, "asymmetry": 0.05, "Vzz_axis": "along a", "isotope": "197Au", "quadrupole_coupling_size_MHz": 351, "highest_NQR_line_MHz": 176}, "Zn1": {"Vzz_1e21_V_per_m2": 8.18, "asymmetry": 0.19, "isotope": "67Zn", "quadrupole_coupling_size_MHz": 24.1, "highest_NQR_line_MHz": 7.19}, "Zn2": {"Vzz_1e21_V_per_m2": 7.02, "asymmetry": 0.17, "isotope": "67Zn", "quadrupole_coupling_size_MHz": 20.7, "highest_NQR_line_MHz": 6.17}}}, "ground_state": {"method": "r²SCAN", "program": "dft", "energy_above_hull_meV_per_atom": 14, "magnetic_order": "none"}, "notes_on_the_results": {"notes": ["By Löwdin's projections in the DFT code, Au's d orbitals hold 9.73 electrons, and dxy + dx²−y² − (dxz + dyz)/2 − dz² is −0.01, with z along the axis of Vzz. These counts move charge from anions to cations, so they compare only between sites with like neighbours, and to about 0.03 electron. A positive imbalance makes Vzz more positive, but uneven p orbitals, which aren't counted, often outweigh it.", "The gradient at Au is less sure than the known error says. Those of linear gold(I) were 11 to 38% too small, and those of square-planar gold(III) up to 1.9 mm/s off, most of all where the measured one is near zero.", "At Sr1, Sr2, Zn1 and Zn2, a coarser mesh of k-points may change the gradient by up to a quarter, or by 0.04 × 10²¹ V/m² where it is small."]}, "run_times": {"this_property": ["r²SCAN single point with electric field gradients (12 atoms, 600 k-points): 56 s on 4 vCPUs (Intel Xeon).", "r²SCAN single point with electric field gradients on a coarser k-mesh as a check (12 atoms, 288 k-points): 44 s on 4 vCPUs (Intel Xeon).", "r²SCAN single point (12 atoms, 288 k-points): 16 s on 16 vCPUs (AMD EPYC).", "Together these used 11 vCPU-minutes."]}}